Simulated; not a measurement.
{"formula": "ScTa4C4", "space_group": "I4/m", "property": "optical response and colour of a metal", "method": {"name": "r²SCAN", "program": "dft", "known_error": "In our tests on 21 metals, its reflectance near 633 nm missed the measured one by 4 percentage points in the median, but by 19 to 28 in copper, TiN and AuAl₂, and in an earlier test by 38 in VN."}, "notes": ["The spectrum is that of independent particles, without local fields or spin–orbit coupling. The free electrons' damping isn't calculated, but taken as 0.1 eV. The transitions between bands are smeared by 0.1 eV, and their lifetimes, which would smooth peaks and dips, are left out.", "A reflectance is a flat surface's at normal incidence, and the colour is that of its mirror reflection in daylight. They and ε are means over polarisations. The film is free-standing and has that mean ε, and the sunlight is AM1.5G. The sphere is far smaller than the wavelength, and a value for a range is a mean over photon energy. The dip is the lowest clear local minimum from 390 to 750 nm, and its place is only rough.", "The lowest plasmon is taken as the first energy at which ε₁ rises through zero with an ε₂ under 2, or under 5 if that zero is sharp. The strongest peak of energy loss can lie far higher. Over 8 eV ε₁ often grazes zero, so the plasmon can be many eV wide, and another zero could have counted. Its energy hasn't been tested against measurement."], "structure": {"cell": {"a": 7.144, "c": 4.418}, "sites": [["Sc", "2a", 0, 0, 0], ["Ta", "8h", 0.1822, 0.3841, 0], ["C", "8h", 0.0998, 0.6968, 0]], "relaxed_in": "r²SCAN", "starting_structure": "a calculated one from the Alexandria database"}, "values": {"unscreened_plasma_energy_of_free_electrons_eV": 4.12, "least_unscreened_plasma_energy_over_polarisations_eV": 3.13, "polarisation_of_plasmon_and_onset": "along c", "lowest_plasmon_eV": 21.54, "interband_onset_eV": null, "reflectance_percent": {"450 nm": 52, "550 nm": 50, "633 nm": 51, "650 nm": 53}, "permittivity_at_633_nm": {"ε1": 1.8, "ε2": 18}, "dip_in_reflectance": {"wavelength_nm": 580, "reflectance_percent": 49}, "interband_ε2": {"0.5 eV": 50, "0.75 eV": 43, "1 eV": 34, "1.25 eV": 30, "1.5 eV": 27, "2 eV": 18, "3 eV": 11, "5 eV": 10}, "colour_CIELAB": {"L*": 77, "a*": 0, "b*": -1, "C*": 2}, "sunlight_absorbed_by_an_opaque_piece_percent": 43, "daylight_through_a_10_nm_film_percent": 23, "width_of_hyperbolic_range_eV": 0.0, "absorption_of_a_small_sphere_in_water_um2_per_um3": {"400 to 700 nm": 16, "700 to 1350 nm": 5.0}, "mean_interband_ε2_from_800_to_2500_nm": 36}, "ground_state": {"method": "r²SCAN", "program": "dft", "energy_above_hull_meV_per_atom": 0, "magnetic_order": "none"}, "notes_on_the_results": {"notes": ["The free electrons' plasma energy is 4.12 eV (3.1 across c and 5.6 along c). The plasmon is given for light polarised along c, where the crystal conducts best. That polarisation's ε₁ first rises through zero at 2.07 eV, but with an ε₂ of 10 that is too damped to count as a plasmon. The lowest zero that is sharp, or has little loss, is the plasmon at 21.54 eV.", "Up to 8 eV, the mean ε₂ of the transitions between bands has a local peak of 11 at 4.5 eV. For light polarised along c, the ε₂ of the transitions between bands is already over 1 at 0.3 eV, the lowest energy that is looked at, so no onset is given. A clear window, in which it stays under 1 just above the plasmon, is looked for only where the plasmon lies under 5 eV.", "At 633 nm, by axis, ε is 3.9 + 22i across c and −2.5 + 11i along c. Depending on the polarisation, it reflects 53% across c and 49% along c, a contrast of 4 points.", "The absorption of a small sphere of it in water has no strong, clear peak between 0.5 and 5 eV, but rises to 43 μm² per μm³ by 5 eV. The sphere's plasmon needs ε₁ near −3.5 and a small ε₂.", "From 0.39 eV to 2.06 eV, ε₁ is negative for one polarisation and positive for another, and that is the widest of several such stretches. But to count as hyperbolic it has to be larger in size than ε₂ in both, and no such range is 0.05 eV wide. Within that stretch it comes nearest at 1.98 eV, where ε is 3.9 + 22i across c and −2.0 + 11i along c."]}, "run_times": {"this_property": ["r²SCAN single point with independent-particle optics (9 atoms, 500 k-points, 62 empty bands, k·p interpolation between the k-points): 12 min on 4 vCPUs (AMD EPYC)."]}}